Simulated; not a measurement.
{"formula": "Li2CoMn(PO4)2", "space_group": "P2_1/m", "property": "effective masses", "method": {"name": "r²SCAN+U without spin–orbit coupling or phonons, as the bare bands' conductivity masses, averaged over each edge's carriers at 300 K", "program": "The DFT code and BoltzTraP2 26.3.1"}, "notes": ["A carrier's mass is the harmonic mean over directions.", "The distance to the next band is the least at one k-point, among the states within 0.1 eV of the edge.", "The moments are held in their order, which a real crystal may have lost at 300 K. Another order, even of nearly the same energy, can halve or double a heavy mass.", "Values are capped at 50 mₑ. A heavier mass is only rough, and the interpolation's noise can make it far too light.", "These masses can depend strongly on the U, and with the same U two codes differed by a quarter in one of our tests. Real carriers in such a crystal may hop as small polarons, which are left out.", "Coordinates of k are in the reciprocal axes of the conventional cell.", "The remaining notes are on the crystal's structure and ground state.", "In our tests on oxides, the gap in r²SCAN with a U missed measured ones by 0.5 eV on average, and was about as often too wide as too narrow.", "r²SCAN+U can choose the wrong magnetic order, or give one to a crystal that really has none."], "caution": "Some of these results are doubtful; see the notes after them.", "values": {"electron_mass_mₑ": 37, "electron_masses_by_direction_mₑ": {"along b": 14, "along a": "over 50", "along c": "over 50"}, "electron_density_of_states_mass_mₑ": 16, "effective_density_of_conduction_states_at_300_K_per_cm3": 1.6e+21, "conduction_bottom_at": "Γ", "distance_to_the_next_conduction_band_of_its_spin_eV": 0.44, "hole_mass_mₑ": 26, "hole_masses_by_direction_mₑ": {"along b": 15, "along a": 23, "along c": "over 50"}, "hole_density_of_states_mass_mₑ": 14, "effective_density_of_valence_states_at_300_K_per_cm3": 1.3e+21, "valence_top_at": "zone-boundary point k = (0.5, 0, 0)", "distance_to_the_next_valence_band_of_its_spin_eV": 0.05}, "structure": {"cell": {"a": 4.705, "b": 6.018, "c": 10.335, "beta": 90.03}, "sites": [["Li", "2a", 0, 0, 0], ["Li", "2d", 0.5, 0, 0.5], ["Co", "2e", 0.032, 0.25, 0.2787], ["Mn", "2e", 0.4787, 0.25, 0.7775], ["P", "2e", 0.5927, 0.25, 0.0954], ["P", "2e", 0.9199, 0.25, 0.5876], ["O", "2e", 0.2434, 0.25, 0.5909], ["O", "2e", 0.2684, 0.25, 0.1007], ["O", "2e", 0.7108, 0.25, 0.9563], ["O", "2e", 0.7938, 0.25, 0.4501], ["O", "4f", 0.2123, 0.5461, 0.3409], ["O", "4f", 0.271, 0.547, 0.8351]], "relaxed_in": "r²SCAN+U (U = 2.3 eV on Co and 1.7 eV on Mn)", "starting_structure": "a calculated one from the Materials Project"}, "ground_state": {"method": "r²SCAN+U", "program": "dft", "energy_above_hull_meV_per_atom": 2, "magnetic_order": "antiferromagnetic"}, "notes_on_the_results": {"notes": ["Electrons, whose edge lies at Γ: 14.1 mₑ along b, 98 along a and 2000 along c, with a harmonic mean of 36.8. Their density-of-states mass, with all bands and valleys, is 16.2 mₑ. At the edge's own wavevector, the next band of its spin lies 0.85 eV higher. Among the states within 0.1 eV of the edge, that vertical distance falls to about 0.44 eV.", "Holes, whose edge lies at the zone-boundary point k = (0.5, 0, 0): 14.6 mₑ along b, 23.2 along a and 250 along c, with a harmonic mean of 25.9. Their density-of-states mass, with all bands and valleys, is 13.8 mₑ. At the edge's own wavevector, the next band of its spin lies 0.18 eV lower. Among the states within 0.1 eV of the edge, that vertical distance falls to about 0.05 eV."], "on_the_method": {"known_error": "We have no test on magnets or on bands as narrow as its electrons' and holes', whose masses depend strongly on the functional and the U, and whose real carriers often hop as small polarons."}}, "run_times": {"this_property": ["r²SCAN+U single point with band energies, 5 runs (28 atoms, 120 k-points, spin-polarised): from 62 s (bands at 57 k-points) to 5.7 min (bands at 320 k-points) on 16 vCPUs (Intel Xeon), summing to 14 min.", "BoltzTraP2, band interpolation and Boltzmann transport (28 atoms, 6 bands, 212 irreducible k-points): 5 s on 4 vCPUs (AMD EPYC).", "Together these used 3.8 vCPU-hours."]}}